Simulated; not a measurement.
{"formula": "Rb2Hg2IrO6", "space_group": "P-1", "property": "orbital make-up of the electronic states", "method": {"name": "r²SCAN, with Löwdin's projections of the states", "program": "our DFT code", "known_error": "In our tests on 61 crystals, our DFT code and VASP agreed within 0.05 eV on a centre and 1 point on a share nine times in ten, but another choice of orbitals often changes a share by 10 to 60% of itself, and typically moves a centre by 0.1 eV, or by 0.3 for an early metal's d and 0.7 for a metal's p."}, "notes": ["Our DFT code projects the states on free atoms' orbitals, made orthogonal by Löwdin's method, and our own script averages over energy, so counts and shares are approximate.", "A shell's centre is the mean energy of the middle 80% of its filled states, over all its element's atoms, and its marks are the means around their 10% and 90% points. Its count includes its share of the bonds, so a formally empty shell has one too.", "What a shell has below the lowest energy that is counted, as in the 2s bands of N, O and F, is left out, so its count can be short.", "Energies are from the valence-band top, and states are counted down to −12 eV, or −17 for Rb 4p and Hg 5d. A shell may have gaps between its marks, so its centre is a mean and needn't be a level. Weight in a distant band can pull a mark far out, and the centre too.", "The shares of the highest filled and the lowest empty state are means over any states that are degenerate with them. Those within 0.3 eV can differ, since a flatter band nearby can outweigh that state.", "The rest of the states lies in shells that aren't named, such as most elements' outer s, or in no orbital, as between the atoms. Most metals' empty p shells aren't projected on, so their neighbours' counts and shares take in part of that weight.", "These states are calculated without spin–orbit coupling, which would split Hg 5d, Ir 5d and Rb 4p.", "The remaining notes are on the crystal's structure and ground state.", "The magnetic orders were compared without spin–orbit coupling, which is strong on Ir, and can change which is lowest.", "r²SCAN can choose the wrong magnetic order, or give one to a crystal that really has none."], "caution": "The crystal's structure or ground state is in some doubt; see the notes after the results.", "structure": {"cell": {"a": 5.746, "b": 6.12, "c": 6.736, "alpha": 103.02, "beta": 101.38, "gamma": 114.97}, "sites": [["Rb", "2i", 0.1546, 0.7962, 0.4842], ["Hg", "2i", 0.3667, 0.7033, 0.0013], ["Ir", "1a", 0, 0, 0], ["O", "2i", 0.0069, 0.6839, 0.853], ["O", "2i", 0.2357, 0.1978, 0.8531], ["O", "2i", 0.3068, 0.0962, 0.2304]], "relaxed_in": "r²SCAN", "starting_structure": "a calculated one from the Alexandria database"}, "values": {"filled_shells": {"Rb 4p": {"electrons_per_atom": 6.0, "centre_eV": -10.18, "lower_mark_eV": -10.7, "upper_mark_eV": -9.7}, "Hg 5d": {"electrons_per_atom": 9.7, "centre_eV": -6.03, "lower_mark_eV": -7.1, "upper_mark_eV": -3.9}, "Ir 5d": {"electrons_per_atom": 6.1, "centre_eV": -4.4, "lower_mark_eV": -6.9, "upper_mark_eV": -0.3}, "O 2p": {"electrons_per_atom": 5.0, "centre_eV": -2.78, "lower_mark_eV": -6.3, "upper_mark_eV": -0.7}}, "shares_within_0.3_eV_of_the_valence_band_top_percent": {"O 2p": 61, "Ir 5d": 32, "Hg 5d": 3, "the rest": 4}, "shares_within_0.3_eV_of_the_conduction_band_bottom_percent": {"O 2p": 47, "Ir 5d": 45, "Hg 5d": 3, "the rest": 5}, "shares_of_the_highest_filled_state_percent": {"O 2p": 61, "Ir 5d": 33, "Hg 5d": 2, "the rest": 4}, "shares_of_the_lowest_empty_state_percent": {"Ir 5d": 47, "O 2p": 43, "Hg 5d": 3, "the rest": 7}}, "ground_state": {"method": "r²SCAN", "program": "our DFT code", "energy_above_hull_meV_per_atom": 37, "magnetic_order": "antiferromagnetic"}, "notes_on_the_results": {"notes": ["The highest energy at which Rb 4p holds most of the states is −9.73 eV, and the next band begins 2.05 eV above that.", "The remaining notes are on the crystal's structure and ground state.", "The crystal's relaxation began in space group C2/m with 11 atoms in the primitive cell, and didn't keep that symmetry.", "Against the structure on which the magnetic orders were first compared, the lowest one's relaxation strains the crystal by up to 6.5% and shifts atoms by up to 0.47 Å.", "Without a U, the gap in r²SCAN of a compound with moments on an open d shell can be several times too narrow."]}, "run_times": {"this_property": ["Our DFT code, r²SCAN single point with density of states (22 atoms, 75 k-points, 540-point k-mesh for the density of states, spin-polarised): 4.0 min on 16 vCPUs (Intel Xeon)."]}}